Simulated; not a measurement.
{"formula": "LaScMnGe2", "space_group": "I-4m2", "property": "plasma frequency and Fermi velocity", "method": {"name": "r²SCAN", "program": "The DFT code and BoltzTraP2 26.3.1", "known_error": "In our tests on 28 metals, its plasma frequencies missed the measured ones by 13% in the median and were mostly too high, most of all in the magnets Fe and FeSn, at 1.7 and 2.6 times the measured."}, "notes": ["BoltzTraP2 interpolated the bands from 243 irreducible k-points. The sums over the Fermi surface are at 300 K, without spin–orbit coupling. The plasma frequency is Drude's, unscreened. All electrons are taken to have one mean free path λ, which isn't calculated. Correlations that make electrons heavier are left out.", "These are the figures of the magnetic order that is given, and can change much with that order.", "The remaining notes are on the crystal's structure and ground state.", "r²SCAN can give a metal moments that are too large, or that the real one lacks, and can choose the wrong order."], "caution": "Some of these results are doubtful; see the notes after them.", "structure": {"cell": {"a": 4.31, "c": 11.728}, "sites": [["La", "2a", 0, 0, 0], ["Sc", "2c", 0, 0.5, 0.25], ["Mn", "2d", 0, 0.5, 0.75], ["Ge", "4e", 0, 0, 0.3886]], "relaxed_in": "r²SCAN", "starting_structure": "a calculated one from the Alexandria database"}, "values": {"plasma_frequency_eV": 1.13, "rms_fermi_velocity_1e5_m_per_s": 2.97, "resistivity_times_mean_free_path_1e-16_ohm_m2": 122, "lowest_plasma_frequency_eV": 0.86, "highest_plasma_frequency_eV": 1.25, "resistivity_times_mean_free_path_along_best_axis_1e-16_ohm_m2": 103, "resistivity_times_mean_free_path_along_worst_axis_1e-16_ohm_m2": 192}, "ground_state": {"method": "r²SCAN", "program": "dft", "energy_above_hull_meV_per_atom": 33, "magnetic_order": "antiferromagnetic"}, "notes_on_the_results": {"notes": ["The plasma frequency is 1.25 eV in the ab plane and 0.86 along c, with a root mean square of 1.13. On their own k-mesh, these sums have 0.12 states per eV and atom at the Fermi level.", "The resistivity times λ is 103 × 10⁻¹⁶ Ω m² in the ab plane and 192 along c, with a harmonic mean of 122.", "In this method it has few carriers, whose number rests on a slight overlap of the bands, so these figures are only rough."]}, "run_times": {"this_property": ["r²SCAN single point with band energies, 5 runs (10 atoms, 384 k-points, spin-polarised): from 24 s (bands at 45 k-points) to 73 s (bands at 320 k-points) on 16 vCPUs (Intel Xeon), summing to 4.1 min.", "BoltzTraP2, band interpolation and Boltzmann transport, 3 runs (10 atoms, 12 bands): from 3 s (45 irreducible k-points) to 5 s (243 irreducible k-points) on 4 vCPUs (AMD EPYC), summing to 12 s.", "Together these used 66 vCPU-minutes."]}}